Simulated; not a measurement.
{"formula": "SrUO4", "space_group": "Pbcm", "property": "refractive index and optical absorption", "method": {"name": "r²SCAN with spin–orbit coupling, by independent particles, with the shift that would give HSE06's gap without the coupling, and without excitons, local fields or phonons", "program": "dft", "known_error": "In our tests it missed 15 measured gaps of compounds of Tl, Pb or Bi by 0.4 eV on average, mostly too low, and eight refractive indices were 4% too high."}, "notes": ["Each transition is smeared by 0.1 eV, which limits how well an onset is placed.", "The remaining notes are on the crystal's structure and ground state.", "A real form can lie above another if it is made at high pressure or temperature. DFT can also misrank two forms, as r²SCAN puts rutile above anatase, and hcp Co above bcc.", "Where empty 5f levels set the gap, that in r²SCAN can be far narrower than a hybrid functional's, and we haven't tested it against measurement.", "With spin–orbit coupling a gap in r²SCAN is usually too narrow, so it needn't be nearer the real one than the gap without."], "caution": "Some of these results are doubtful; see the notes after them.", "values": {"refractive_index_at_long_wavelengths": 2.0, "electronic_permittivity": 4.01, "refractive_index_at_589_nm": 2.05, "refractive_index_at_589_nm_by_polarisation": {"along a": 2.07, "along b": 2.03, "along c": 2.05}, "birefringence_at_long_wavelengths": 0.048, "birefringence_at_589_nm": 0.036, "abbe_number": 28, "onset_of_direct_absorption_at_1_per_μm_eV": 3.83, "onset_above_band_gap_eV": 0.29, "onset_of_direct_absorption_at_10_per_μm_eV": 4.62, "direct_absorption_at_589_nm_per_μm": 0, "efficiency_of_an_ideal_solar_cell_0.5_μm_thick_by_direct_absorption_percent": 0.3}, "structure": {"cell": {"a": 5.515, "b": 7.978, "c": 8.148}, "sites": [["Sr", "4d", 0.4773, 0.1989, 0.25], ["U", "4a", 0, 0, 0], ["O", "4c", 0.1717, 0.25, 0], ["O", "4d", 0.1373, 0.5335, 0.25], ["O", "8e", 0.3009, 0.5808, 0.5798]], "relaxed_in": "r²SCAN", "starting_structure": "a calculated one from the Materials Project"}, "ground_state": {"method": "r²SCAN", "program": "dft", "energy_above_hull_meV_per_atom": 19, "magnetic_order": "none"}, "notes_on_the_results": {"notes": ["Every transition is moved up by 1.70 eV, which without the coupling would make the least direct gap 4.04 eV, as in HSE06. The coupling narrows r²SCAN's least direct gap by 0.50 eV, to 1.84 eV, which the shift makes 3.54 eV. It narrows r²SCAN's band gap by 0.50 eV, and the same change turns the 4.04 eV in HSE06 into 3.54 eV.", "The polarisations' onsets lie close together: their spread, from where one reaches 1 per μm to where all do, is 0.01 eV.", "Up to 11 eV, the mean ε₂, smoothed by 0.1 eV, has peaks of 3.0 at 5.7 eV and 3.4 at 8.3 eV.", "Without the coupling, by the same functional and shift, absorption would reach 1 per μm at 4.39 eV, which is 0.35 eV above its band gap of 4.04 eV; the spread between polarisations would be 0.16 eV; the index at 589 nm would be 2.06; the Abbe number would be 29.1; a film's efficiency would be 0.0%.", "With an empty 5f shell, the real absorption can begin far under HSE06's gap. UO₃'s begins about 1 eV under it (Wei et al., Chem. Sci. 16, 6744, 2025), and uranyl salts absorb from 2.5 eV (Skrodzki et al., Sci. Rep. 8, 11629, 2018), though our HSE06 gives UO₂F₂ a gap of 5.0 eV. r²SCAN misplaces the f levels of uranium, so the transitions from or to them are unreliable.", "The remaining notes are on the crystal's structure and ground state.", "The crystal lies 19 meV per atom above another structure of this formula, one from the Materials Project in space group R-3m."]}, "run_times": {"this_property": ["r²SCAN single point (24 atoms, 24 k-points): 12 s on 4 vCPUs (AMD EPYC).", "HSE06 single point with band energies (24 atoms, 36 k-points, bands at 6 k-points): 4.1 min on 16 vCPUs (AMD EPYC).", "r²SCAN+SOC single point with band energies (24 atoms, 24 k-points, with a search for the band edges over many further k-points): 21 s on 16 vCPUs (AMD EPYC).", "r²SCAN+SOC single point with independent-particle optics (24 atoms, 54 k-points, 1,458-point k-mesh for the optics, 288 empty bands): 89 min on 32 vCPUs (AMD EPYC).", "r²SCAN single point with independent-particle optics (24 atoms, 54 k-points, 1,458-point k-mesh for the optics, 240 bands): 99 s on 16 vCPUs (AMD EPYC).", "r²SCAN single point with independent-particle optics (24 atoms, 48 k-points, 24-point k-mesh for the optics, 240 bands, k·p interpolation between the k-points): 2.5 min on 4 vCPUs (AMD EPYC).", "Together these used 49 vCPU-hours."]}}